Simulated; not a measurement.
{"formula": "Gd2Ge2O7", "space_group": "C2/m", "property": "orbital make-up of the electronic states", "method": {"name": "r²SCAN, with Löwdin's projections of the states", "program": "our DFT code", "known_error": "In our tests on 61 crystals, our DFT code and VASP agreed within 0.05 eV on a centre and 1 point on a share nine times in ten, but another choice of orbitals often changes a share by 10 to 60% of itself, and typically moves a centre by 0.1 eV, or by 0.3 for an early metal's d and 0.7 for a metal's p."}, "notes": ["Our DFT code projects the states on free atoms' orbitals, made orthogonal by Löwdin's method, and our own script averages over energy, so counts and shares are approximate.", "A shell's centre is the mean energy of the middle 80% of its filled states, over all its element's atoms, and its marks are the means around their 10% and 90% points. Its count includes its share of the bonds, so a formally empty shell has one too.", "What a shell has below the lowest energy that is counted, as in the 2s bands of N, O and F, is left out, so its count can be short.", "r²SCAN puts Gd's filled 4f states about 3 eV too high, and its empty ones too low.", "Energies are from the valence-band top, and states are counted down to −12 eV, or −17 for Ge 4s. A shell may have gaps between its marks, so its centre is a mean and needn't be a level. Weight in a distant band can pull a mark far out, and the centre too.", "The shares of the highest filled and the lowest empty state are means over any states that are degenerate with them. Those within 0.3 eV can differ, since a flatter band nearby can outweigh that state.", "The d shell of Gd is wide enough to take in part of the neighbours' states, so its weight in the filled states can be too high.", "These states are calculated without spin–orbit coupling, which would split Gd 4f.", "The remaining notes are on the crystal's structure and ground state.", "The gap in r²SCAN is typically 20 to 30% too narrow, by our tests.", "r²SCAN can choose the wrong magnetic order, or give one to a crystal that really has none."], "caution": "Some of these results are doubtful; see the notes after them.", "structure": {"cell": {"a": 7.114, "b": 9.245, "c": 4.968, "beta": 101.85}, "sites": [["Gd", "4g", 0, 0.3043, 0], ["Ge", "4i", 0.2268, 0, 0.4124], ["O", "2c", 0, 0, 0.5], ["O", "4i", 0.3937, 0, 0.7232], ["O", "8j", 0.2405, 0.1559, 0.2171]], "relaxed_in": "r²SCAN", "starting_structure": "a calculated one from the Alexandria database"}, "values": {"filled_shells": {"Gd 5d": {"electrons_per_atom": 1.1, "centre_eV": -2.31, "lower_mark_eV": -4.5, "upper_mark_eV": -0.8}, "Gd 4f": {"electrons_per_atom": 7.1, "centre_eV": -1.88, "lower_mark_eV": -2.2, "upper_mark_eV": -1.2}, "Ge 4s": {"electrons_per_atom": 0.5, "centre_eV": -6.71, "lower_mark_eV": -9.9, "upper_mark_eV": -5.0}, "Ge 4p": {"electrons_per_atom": 1.0, "centre_eV": -3.59, "lower_mark_eV": -4.9, "upper_mark_eV": -2.0}, "O 2p": {"electrons_per_atom": 5.0, "centre_eV": -1.8, "lower_mark_eV": -4.6, "upper_mark_eV": -0.3}}, "shares_within_0.3_eV_of_the_valence_band_top_percent": {"O 2p": 91, "Gd 4f": 6, "Gd 5d": 1, "the rest": 2}, "shares_within_0.3_eV_of_the_conduction_band_bottom_percent": {"Ge 4s": 15, "Gd 4f": 10, "O 2p": 8, "Ge 4p": 3, "Gd 5d": 1, "the rest": 63}, "shares_of_the_highest_filled_state_percent": {"O 2p": 93, "Gd 4f": 5, "Gd 5d": 1, "the rest": 1}, "shares_of_the_lowest_empty_state_percent": {"Ge 4s": 15, "O 2p": 7, "Gd 4f": 4, "Ge 4p": 2, "Gd 5d": 1, "the rest": 72}}, "ground_state": {"method": "r²SCAN", "program": "our DFT code", "energy_above_hull_meV_per_atom": 18, "magnetic_order": "antiferromagnetic"}, "notes_on_the_results": {"notes": ["The rest of the states lies in shells that aren't named, such as most elements' outer s, or in no orbital, as between the atoms. At the conduction-band bottom it is so large that the named shells are a poor description. Most metals' empty p shells aren't projected on, so their neighbours' counts and shares take in part of that weight.", "The remaining notes are on the crystal's structure and ground state.", "The crystal lies 18 meV per atom above another structure of this formula, one from OQMD in space group P4_12_12.", "Another structure of this formula, a measured one (COD 1528084) in space group P1, lies 11 meV per atom below the crystal."]}, "run_times": {"this_property": ["Our DFT code, r²SCAN single point with density of states (11 atoms, 5×5×5 k-mesh, 1,200-point k-mesh for the density of states, spin-polarised): 70 s on 16 vCPUs (AMD EPYC)."]}}